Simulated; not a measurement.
{"formula": "BaBr2", "space_group": "Pnma", "property": "relaxed structure and ground state", "method": {"name": "vdW-DF3-opt2", "program": "VASP 6.6.1", "in_general": "The crystal is relaxed with density functional theory in VASP, a plane-wave PAW code, using vdW-DF3-opt2, a nonlocal van der Waals functional, with spin. DFT starts from a learned potential's guess (PET-MAD or PET-OMat) where that lies near the starting structure, and from the starting structure too where the guess goes far. A few collinear magnetic orders are tried wherever a moment survives, and the relaxation keeps the starting symmetry unless such an order lowers it. All this is at 0 K, for perfectly ordered crystals, without zero-point energy, spin–orbit coupling or a Hubbard U. VASP gives the energies, forces and stresses, and our own optimiser moves the atoms and the cell, with the stress corrected for the finite cutoff."}, "structure": {"cell": {"a": 8.199, "b": 4.911, "c": 9.899}, "sites": [["Ba", "4c", 0.2483, 0.25, 0.1198], ["Br", "4c", 0.0296, 0.25, 0.8293], ["Br", "4c", 0.1436, 0.25, 0.4309]], "relaxed_in": "vdW-DF3-opt2", "starting_structure": "a measured one from the Crystallography Open Database", "before_relaxation": {"space_group": "Pnma", "cell": {"a": 8.276, "b": 4.956, "c": 9.919}, "sites": [["Ba", "4c", 0.2447, 0.25, 0.1149], ["Br", "4c", 0.0284, 0.25, 0.8401], ["Br", "4c", 0.1422, 0.25, 0.4272]]}}, "values": {"volume_Å3_per_atom": 33.22, "density_g_per_cm3": 4.95, "formation_energy_eV_per_atom": -2.316, "band_gap_eV": 4.09, "least_direct_gap_eV": 4.09, "magnetic_order": "none"}, "measured": ["Measured at an unlisted temperature: a = 8.276 Å, b = 4.956 Å and c = 9.919 Å (Brackett et al., Journal of Physical Chemistry 67, 2132, 1963; COD 1527183). The relaxed volume is 2.0% smaller. In the measured cell, the relaxed fractional coordinates put every atom within 0.11 Å of its measured place."], "notes_on_the_results": {"notes": ["Relaxed BaBr₂: space group Pnma, 12 atoms in the primitive cell, 33.22 Å³ per atom, 4.95 g/cm³", "Neighbours: Ba has 9 Br at 3.20 to 3.69 Å. Br1 has 5 Ba (3 at 3.39 and 2 at 3.69 Å). Br2 has 4 Ba (1 at 3.20, 2 at 3.21 and 1 at 3.28 Å).", "Formation energy: −2.316 eV per atom, from bcc Ba (space group Im-3m) and solid Br₂ (space group Cmce).", "Magnetism: no moments survive from a start with parallel spins.", "Band gap (vdW-DF3-opt2): 4.09 eV, direct, at Γ."]}, "run_times": {"this_calculation": ["VASP, vdW-DF3-opt2 single point, 2 runs (12 atoms): 43 s (12 k-points, spin-polarised, light settings) and 68 s (48 k-points) on 16 vCPUs (AMD EPYC).", "The learned potential PET-OMat, finite-difference Hessian to precondition DFT's relaxation (12 atoms): 9 s on 4 vCPUs (AMD EPYC).", "VASP, vdW-DF3-opt2 relaxation (12 atoms, 12 k-points, 4 steps): 2.4 min on 16 vCPUs (AMD EPYC).", "VASP, vdW-DF3-opt2 single point with band energies (12 atoms, 24 k-points, bands at 68 k-points): 2.8 min on 16 vCPUs (AMD EPYC).", "Together these used 1.9 vCPU-hours."]}}